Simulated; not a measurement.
{"formula": "Sr3MoO6", "space_group": "P2_1/c", "property": "quasiparticle band gap", "method": {"name": "G₀W₀ from r²SCAN, without phonons or spin–orbit coupling, but for the values that name the coupling", "program": "dft", "known_error": "In our tests on 47 oxides of early transition metals, G₀W₀ from r²SCAN was nearly always too wide: by 0.3 eV on average against ten band gaps, and by 1.2 against 37 edges of absorption. With Ti, V or Cr that is probably partly because our basis is incomplete."}, "notes": ["For the gap with spin–orbit coupling, each band edge is moved as the coupling moves it in r²SCAN.", "Excitons absorb light below this gap: by some tens of meV in a covalent semiconductor, by up to several tenths of an eV in an oxide, and by 1 to 4 eV where molecular ions or separate groups, such as NO₂⁻ or VO₄³⁻, hold them.", "The DFT code gives the quasiparticle levels, and our own scripts extrapolate them in plane waves and k-points and interpolate them onto a denser mesh of k-points.", "Coordinates of k are in the reciprocal axes of the conventional cell."], "structure": {"cell": {"a": 5.809, "b": 6.07, "c": 10.154, "beta": 124.84}, "sites": [["Sr", "2a", 0, 0, 0], ["Sr", "4e", 0.2598, 0.0532, 0.7453], ["Mo", "2d", 0.5, 0, 0.5], ["O", "4e", 0.1805, 0.0465, 0.2828], ["O", "4e", 0.2752, 0.6727, 0.0449], ["O", "4e", 0.3989, 0.2369, 0.0646]], "relaxed_in": "r²SCAN", "starting_structure": "a calculated one from the Alexandria database"}, "values": {"band_gap_eV": 4.19, "gap_type": "indirect", "valence_top_at": "zone-boundary point k = (0, 0.5, 0.5)", "conduction_bottom_at": "Γ", "least_direct_gap_eV": 4.35, "least_direct_gap_at": "Γ", "numerical_error_eV": 0.07, "quasiparticle_weight_at_valence_top": 0.73, "quasiparticle_weight_at_conduction_bottom": 0.78, "gap_between_the_same_states_in_r²SCAN_eV": 2.7, "gap_between_the_same_states_with_bare_exchange_eV": 12.9, "band_gap_with_spin_orbit_eV": 4.18, "least_direct_gap_with_spin_orbit_eV": 4.35}, "ground_state": {"method": "r²SCAN", "program": "dft", "energy_above_hull_meV_per_atom": 13, "band_gap_eV": 2.7, "magnetic_order": "none"}, "notes_on_the_results": {"notes": ["On 24 k-points, with the screening and the empty bands cut off at 100 eV, G₀W₀'s gap is an unconverged 4.01 eV. Extrapolating the mesh, from 8 and 24 points, changes that by +0.01 eV. Extrapolating the basis, by runs with harder PAW files and cutoffs of up to 260 eV on a coarser mesh, and by a remainder that is fitted to higher cutoffs in small cells, changes it by +0.17 eV. An edge lies between the mesh's points, where the correction is interpolated. The numerical error is about ±0.07 eV, mostly from the basis.", "Spin–orbit coupling changes r²SCAN's gap by under 0.02 eV.", "The remaining notes are on the crystal's structure and ground state.", "The crystal lies 13 meV per atom above another structure of this formula, one built by analogy with a form of Sr₃WO₆, in space group P1."]}, "run_times": {"this_property": ["G₀W₀@r²SCAN quasiparticle energies with their ground state, 4 runs (20 atoms): from 13 s (2 k-points, 747 bands, 100 eV screening cutoff) to 43 s (8 k-points, 747 bands, 100 eV screening cutoff) on 4 vCPUs (AMD EPYC), summing to 2.1 min.", "G₀W₀@r²SCAN quasiparticle energies with their ground state, 2 runs (20 atoms): 44 s (24 k-points, 747 bands, 100 eV screening cutoff) and 47 s (2 k-points, 2,877 bands, 260 eV screening cutoff) on 16 vCPUs (AMD EPYC).", "r²SCAN single point with band energies (20 atoms, 36 k-points, bands at 8 k-points): 11 s on 4 vCPUs (AMD EPYC).", "r²SCAN+SOC single point with band energies (20 atoms, 36 k-points, with a search for the band edges over many further k-points): 18 s on 16 vCPUs (AMD EPYC).", "Together these used 38 vCPU-minutes."]}}